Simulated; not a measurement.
{"formula": "MoP", "space_group": "P-6m2", "property": "dilute substitutional solute", "of": {"solute": "Al"}, "method": {"name": "r²SCAN supercell, relaxed in a fixed cell and corrected for its strain", "program": "dft", "known_error": "In pure non-magnetic metals, plain r²SCAN missed 22 measured heats of solution by 0.13 eV on average and up to 0.5, 32 changes of volume by 0.6 Å³ and up to 3.8, with transition metals' the worst, and 18 bindings with a vacancy by 0.07 eV and up to 0.2, and all three heats at saturation were 0.3 to 0.7 eV too high; no compound was checked."}, "notes": ["One atom of Al took the place of one of P or Mo in a supercell of 54 atoms that repeats every 9.5 Å, and the atoms were relaxed in the fixed cell. Each of two unlike sites was calculated."], "values": {"replaces": "P", "heat_of_solution_from_its_element_eV": 0.37, "chemical_potential_of_the_replaced_atom_for_that_heat_from_its_element_eV": -1.42, "heat_of_solution_at_saturation_eV": 1.01, "change_of_volume_Å3_per_solute_atom": 3.0, "strongest_binding_with_a_neighbouring_vacancy_eV": 0.73, "that_vacancy_is_of": "Mo"}, "structure": {"cell": {"a": 3.235, "c": 3.182}, "sites": [["Mo", "1a", 0, 0, 0], ["P", "1d", "1/3", "2/3", 0.5]], "relaxed_in": "r²SCAN", "starting_structure": "a measured one from the Crystallography Open Database"}, "ground_state": {"method": "r²SCAN", "program": "dft", "energy_above_hull_meV_per_atom": 0, "magnetic_order": "none"}, "notes_on_the_results": {"notes": ["Its heat of solution on P is 0.37 eV, counted from fcc Al (space group Fm-3m). That is for the growth of the host that favours the solute most, with a chemical potential, counted from the element at 0 K, of −1.42 eV for P, in equilibrium with elemental Mo. The heat would be 1.26 eV on Mo, in the growth that favours each. So those differences needn't be site preferences. The Al prefers the site of P to that of Mo by 2.05 eV where the host is grown poorest in P, and the site of Mo to that of P by 0.27 eV where it is poorest in Mo. At saturation the heat on P is 1.01 eV, with chemical potentials, counted from the elements at 0 K, of −0.44 eV for Al and −1.22 eV for P, in equilibrium with solid Mo₃Al₈ from the Materials Project and solid Mo₃Al from the Materials Project. The higher the heat at saturation, the less dissolves.", "With the Al on P, relaxing moves the nearest atoms: 6 Mo by 0.07 Å outwards. The Al stays on the site, and as nearest neighbours has 6 Mo at 2.53 Å. By the cell's stress and the host's bulk modulus, each atom of Al would swell the crystal by 3.0 Å³, or 21% of a mean atom's volume. This state has no moments, and no run started with one on the solute.", "On Mo the Al would change the volume by +2.7 Å³, and has 6 P at 2.50 Å.", "Its binding energy with a vacancy of Mo at 2.45 Å is 0.73 eV, so they attract. There the Al, which is on P, moves 0.50 Å towards the empty site, which is 21% of the way. With other neighbours it is −0.21 eV for P at 3.23 Å and −0.64 eV for P at 3.18 Å. Each is counted from the solute and the vacancy in cells of their own, with every cell corrected for its strain. A lone vacancy takes 1.75 eV on P and 2.44 eV on Mo, in the growth for which the heat of solution is given. The vacancies' order may differ at other chemical potentials. No other form of a vacancy was sought, such as one in which another element's atom has moved in or two neighbours have bonded, and that can be much cheaper. A vacancy of Mo is rare on its own, as it takes over 0.3 eV more than the cheapest. But at its best place beside the Al it's cheaper than any lone vacancy, and no other there is over 0.3 eV cheaper still, so its binding counts.", "No site between the atoms was calculated. Each cell without a vacancy was relaxed again after the Al had been pushed 0.3 Å off its place, so that no symmetry could hold it. That gained no more than 0.02 eV. The cells with a vacancy kept their starting symmetry. A lower form may still have been missed. Zero-point motion and the entropy of vibrations are left out."]}, "run_times": {"this_property": ["Choice of a supercell: 3 s on 16 vCPUs (AMD EPYC).", "r²SCAN single point, 3 runs (2 atoms, 18×18×18 k-mesh): 6 to 9 s each on 4 vCPUs (AMD EPYC), summing to 21 s.", "r²SCAN single point, 14 runs: from 36 s (54 atoms, 3×3×3 k-mesh, spin-polarised) to 3.7 min (53 atoms, 6×6×6 k-mesh) on 16 vCPUs (AMD EPYC), summing to 19 min.", "r²SCAN relaxation in a fixed cell, 16 runs (3×3×3 k-mesh): from 23 s (54 atoms, 4 steps) to 3.6 min (54 atoms, 5 steps) on 16 vCPUs, summing to 14 min.", "Together these used 8.9 vCPU-hours.", "Its runs, timed or not, include those on the perfect crystal, but not any shared ones behind its elements' energies and its competing phases."]}}